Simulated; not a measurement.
{"formula": "CoGeS", "space_group": "P2_1/c", "property": "Seebeck coefficient against doping and temperature", "of": {"carriers": "electrons"}, "method": {"name": "Boltzmann equation at a constant relaxation time, on r²SCAN's bands with spin–orbit coupling", "program": "The DFT code and BoltzTraP2 26.3.1", "known_error": "In our tests on 18 doped crystals with gaps under 1 eV in r²SCAN, it missed 76 measured coefficients by 24 μV/K in the median, and nine in ten by under 100."}, "notes": ["BoltzTraP2 interpolated the bands from 482 k-points that symmetry leaves distinct, and misses further points near the edges by about 1 meV.", "The undoped values hang on the gap, and the coefficient above all on the assumption that electrons and holes have the same relaxation time.", "Each mass is that of one parabolic band with as many electrons and the same conductivity or Seebeck coefficient. Those are of the electrons alone, and count the undoped crystal's own among them.", "The values without an axis are for grains of all orientations side by side. In so low a symmetry the axes are the conductivity's principal ones, which are found anew at each doping and temperature.", "While one sign of carrier conducts, the coefficient depends on how the relaxation time changes with energy, and not on its length. The second set of values has scattering in proportion to the density of states, which in doped crystals missed measurements by more, nearly always falling short, and sometimes had the wrong sign.", "Doping only moves the Fermi level in the static crystal's bands, which is crude at 10²¹ per cm³. Phonon drag and polarons are left out, and whether the crystal can be so doped or so heated isn't calculated."], "caution": "Some of these results are doubtful; see the notes after them.", "structure": {"cell": {"a": 5.699, "b": 5.673, "c": 5.723, "beta": 112.07}, "sites": [["Co", "4e", 0.2082, 0.0106, 0.1983], ["Ge", "4e", 0.3555, 0.6344, 0.1257], ["S", "4e", 0.1534, 0.1296, 0.8191]], "relaxed_in": "r²SCAN", "starting_structure": "a calculated one from the Alexandria database"}, "values": {"net_doping_per_cm3": [1e+18, 1e+19, 1e+20, 1e+21], "seebeck_coefficient_microvolt_per_K": {"300 K": [129, -410, -305, -126], "600 K": [146, 116, -171, -186], "900 K": [99, 93, 23, -192]}, "seebeck_coefficient_with_scattering_by_density_of_states_microvolt_per_K": {"300 K": [376, -23, -260, -104], "600 K": [214, 214, 110, -152], "900 K": [147, 147, 136, -109]}, "seebeck_coefficient_by_axis_microvolt_per_K": {"best conducting": {"300 K": [161, -448, -300, -122], "600 K": [176, 145, -209, -178], "900 K": [134, 128, 52, -192]}, "second": {"300 K": [229, -378, -317, -133], "600 K": [175, 152, -156, -200], "900 K": [27, 20, -43, -197]}, "third": {"300 K": [-43, -364, -305, -126], "600 K": [62, 28, -122, -184], "900 K": [116, 111, 51, -184]}}, "conductivity_over_relaxation_time_1e18_per_ohm_m_s": {"300 K": [0.076, 0.14, 1.2, 13], "600 K": [1.9, 1.8, 1.9, 13], "900 K": [6.3, 6.2, 5.8, 13]}, "conductivity_over_relaxation_time_by_axis_1e18_per_ohm_m_s": {"best conducting": {"300 K": [0.096, 0.2, 1.9, 19], "600 K": [2.5, 2.4, 2.6, 19], "900 K": [8.5, 8.3, 7.5, 18]}, "second": {"300 K": [0.072, 0.11, 0.93, 10], "600 K": [1.7, 1.6, 1.7, 11], "900 K": [5.4, 5.4, 5.3, 13]}, "third": {"300 K": [0.06, 0.096, 0.84, 8.7], "600 K": [1.5, 1.5, 1.4, 8.8], "900 K": [5.1, 5.0, 4.5, 9.2]}}, "undoped_seebeck_coefficient_microvolt_per_K": {"300 K": 244, "600 K": 148, "900 K": 99}, "undoped_seebeck_coefficient_with_scattering_by_density_of_states_microvolt_per_K": {"300 K": 375, "600 K": 214, "900 K": 147}, "undoped_seebeck_coefficient_by_axis_microvolt_per_K": {"best conducting": {"300 K": 289, "600 K": 179, "900 K": 134}, "second": {"300 K": 312, "600 K": 177, "900 K": 28}, "third": {"300 K": 66, "600 K": 65, "900 K": 117}}, "undoped_conductivity_over_relaxation_time_1e18_per_ohm_m_s": {"300 K": 0.088, "600 K": 1.9, "900 K": 6.3}, "undoped_conductivity_over_relaxation_time_by_axis_1e18_per_ohm_m_s": {"best conducting": {"300 K": 0.11, "600 K": 2.5, "900 K": 8.5}, "second": {"300 K": 0.088, "600 K": 1.7, "900 K": 5.4}, "third": {"300 K": 0.062, "600 K": 1.5, "900 K": 5.1}}, "undoped_carriers_of_each_sign_per_cm3": {"300 K": 1.5e+18, "600 K": 3.5e+19, "900 K": 1.4e+20}, "fermi_level_above_the_conduction_band_bottom_eV": {"300 K": [-0.13, -0.08, -0.02, 0.07], "600 K": [-0.16, -0.15, -0.09, 0.04], "900 K": [-0.17, -0.17, -0.14, 0.01]}, "conductivity_mass_in_electron_masses": {"300 K": [2.3, 2.3, 2.3, 2.2], "600 K": [2.2, 2.2, 2.2, 2.2], "900 K": [2.2, 2.2, 2.2, 2.2]}, "seebeck_mass_in_electron_masses": {"300 K": [5.0, 5.0, 5.0, 4.8], "600 K": [4.5, 4.5, 4.5, 4.3], "900 K": [4.0, 4.0, 4.0, 3.8]}, "highest_power_factor_over_relaxation_time_1e10_W_per_m_K2_s": {"300 K": 20, "600 K": 45, "900 K": 49}, "doping_at_that_power_factor_per_cm3": {"300 K": 9e+20, "600 K": 1e+21, "900 K": 1e+21}, "seebeck_coefficient_at_that_power_factor_microvolt_per_K": {"300 K": -136, "600 K": -186, "900 K": -192}, "gap_of_these_bands_eV": 0.21}, "ground_state": {"method": "r²SCAN", "program": "dft", "energy_above_hull_meV_per_atom": 22, "magnetic_order": "none"}, "notes_on_the_results": {"notes": ["The undoped crystal's own electrons and holes change the coefficient by 10 μV/K or more up to 10¹⁹ per cm³ at 300 K, up to 10²⁰ at 600 K and up to 10²¹ at 900 K, and the second set's often at heavier doping and lower temperature too. Those values, of which some even have their sign reversed, hang on the gap, and on giving electrons and holes the same relaxation time. r²SCAN usually makes a gap too narrow. HSE06 gives these bands a gap of 0.39 eV.", "The bands have a gap of 0.21 eV, against a gap of 0.22 eV without spin–orbit coupling.", "Within 0.3 eV of their bottom, the conduction bands have minima at a point near k = (0.1, 0, 0.07) (2 valleys) and at a point near k = (0.18, 0.5, 0.28) (2 valleys, 0.18 eV higher). Here k is in the reciprocal axes of the conventional cell. Valleys with a barrier of under 15 meV between them count as one.", "The highest power factor is sought among the dopings of 10¹⁷ to 10²¹ per cm³ that give the coefficient the carriers' own sign, and leave the Fermi level within 0.5 eV of the gap. At 600 and 900 K it is still rising at one of those limits.", "The remaining notes are on the crystal's structure and ground state.", "Learned potentials relaxed some other structures of this formula and put them higher, and DFT didn't calculate them, so one may still be lower.", "In r²SCAN, a gap as narrow as this crystal's is often half the real one, or less."]}, "run_times": {"this_property": ["r²SCAN+SOC single point with band energies, 4 runs (12 atoms, 5×5×5 k-mesh): from 22 s (bands at 150 k-points) to 68 s (bands at 145 k-points) on 16 vCPUs, summing to 2.9 min.", "BoltzTraP2, band interpolation and Boltzmann transport (12 atoms, 11 bands, 482 irreducible k-points): 6 s on 4 vCPUs (AMD EPYC).", "BoltzTraP2, band interpolation and search for valleys (12 atoms, 11 bands, 482 irreducible k-points): 4 s on 4 vCPUs (AMD EPYC).", "Together these used 46 vCPU-minutes."]}}